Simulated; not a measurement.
{"formula": "Rb6Si2O7", "space_group": "P2_1/c", "property": "elastic stiffness", "method": {"name": "r²SCAN, from the stresses under strains of about 1% with the atoms relaxed, at 0 K", "program": "dft", "known_error": "In our tests of r²SCAN on semiconductors and insulators without moments, the bulk modulus was typically 6% from the measured one (167 crystals), and the shear modulus 4%, mostly too high (57)."}, "notes": ["The constants are the independent ones, in Voigt's notation, with x along a and y in the plane of a and b.", "The first three moduli are a polycrystal's, as Hill's means of Reuss's and Voigt's bounds, and they give the sound speeds and the Debye temperature. The hydrostatic bulk modulus is a single crystal's, in the limit of zero pressure. The minimum conductivity is Cahill's estimate of what vibrations alone would carry in the same solid fully disordered, at high temperature, and isn't the crystal's.", "An elastically stable crystal can still have unstable vibrations.", "The remaining notes are on the crystal's structure and ground state.", "The gap in r²SCAN is typically 20 to 30% too narrow, by our tests."], "values": {"bulk_modulus_GPa": 42.0, "shear_modulus_GPa": 20.1, "young_modulus_GPa": 51.9, "poisson_ratio": 0.29, "elastically_stable": true, "elastic_constants_GPa": {"C11": 62.5, "C12": 29.8, "C13": 27.5, "C22": 78.2, "C23": 32.5, "C33": 61.1, "C44": 24.7, "C55": 18.9, "C66": 20.8, "C15": 1.5, "C25": 2.4, "C35": -2.2, "C46": 1.4}, "density_g_per_cm3": 3.95, "hydrostatic_bulk_modulus_GPa": 41.6, "bulk_modulus_bounds_GPa": [41.6, 42.4], "shear_modulus_bounds_GPa": [19.8, 20.3], "universal_anisotropy_index": 0.16, "bulk_over_shear_modulus": 2.09, "young_moduli_along_x_y_z_GPa": [46.2, 55.9, 42.5], "linear_compressibilities_along_x_y_z_per_TPa": [9.36, 5.37, 9.28], "longitudinal_sound_speed_km_per_s": 4.17, "transverse_sound_speed_km_per_s": 2.25, "mean_sound_speed_km_per_s": 2.52, "debye_temperature_K": 280, "minimum_lattice_thermal_conductivity_W_per_m_K": 0.68}, "structure": {"cell": {"a": 6.755, "b": 9.21, "c": 11.32, "beta": 125.57}, "sites": [["Rb", "4e", 0.1089, 0.2226, 0.2239], ["Rb", "4e", 0.293, 0.5257, 0.0458], ["Rb", "4e", 0.4801, 0.1477, 0.0915], ["Si", "4e", 0.1666, 0.6316, 0.6234], ["O", "2a", 0, 0, 0], ["O", "4e", 0.0039, 0.2234, 0.4346], ["O", "4e", 0.2296, 0.5779, 0.7789], ["O", "4e", 0.4116, 0.6555, 0.6288]], "relaxed_in": "r²SCAN", "starting_structure": "a measured one from the Crystallography Open Database"}, "ground_state": {"method": "r²SCAN", "program": "dft", "energy_above_hull_meV_per_atom": 0, "magnetic_order": "none"}, "run_times": {"this_property": ["r²SCAN relaxation in a fixed cell for the elastic constants, 9 runs (30 atoms, 40 k-points): from 44 s (1 step) to 3.9 min (5 steps) on 4 vCPUs, summing to 18 min."]}}